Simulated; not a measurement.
{"formula": "Li3Y2PuTe6", "space_group": "C2/m", "property": "relaxed structure and formation energy", "method": {"name": "r²SCAN+rVV10", "program": "dft", "known_error": "On compounds of Pa to Cm in our tests, with or without rVV10, it missed over 50 measured formation enthalpies by 0.07 to 0.08 eV per atom and 147 volumes by 2.2% on average."}, "notes": ["A learned potential took the relaxation's first steps, and DFT finished it. No distortion of lower symmetry was looked for, except any that an order of spins or orbitals brings, so the crystal may be unstable against one.", "The values with spin–orbit coupling rest on a further run, with no atom moved and the spins started along c. All the others leave it out. With Pa to Cm we haven't tested the coupling's effect on the formation energy against measurement, and it can differ much between functionals and between programs.", "The hull is built from a list of measured and predicted phases of these elements, in the same method. Most of those were relaxed by a learned potential and then loosely by DFT, which in a few left the potential's cell as it was.", "In our tests the cohesive energies of 22 transition metals missed by 0.4 eV per atom on average, and a compound carries its elements' errors in proportion.", "In our tests the cohesive energies of Th to Cm missed by up to 1 eV per atom.", "The density takes Pu's mass number as 244.", "A label such as Li1 counts that element's sites, in the structure's order.", "The formation energy is relative to bcc Li, hcp Y (ferromagnetic in r²SCAN+rVV10, unlike the real metal; the moments lower that metal by about 40 meV per Y atom), distorted δ-Pu (not its usual form, antiferromagnetic in r²SCAN+rVV10, unlike the real metal) and trigonal Te.", "Our list of phases has no other structure of this formula, so none was compared.", "A partly filled 5f shell has several states in r²SCAN, and a calculation can end in one that is up to 0.1 eV per atom above the lowest, with another gap and another ranking of the magnetic orders.", "The moments on plutonium are the spins alone, without the orbital moment, which opposes the spin and is usually as large or larger. The real moments on plutonium, and their order, may be quite different, or they may vanish. With five 5f electrons plutonium's real moment is about 1 μB at most, and with six it is zero, so a larger spin here doesn't mean a larger real moment.", "Plutonium has no stable isotope, so this crystal is radioactive.", "Its gap is called direct or indirect in the zone of the magnetic cell, which is twice as large as the crystal's primitive cell and folds its bands.", "With moments on an open 5f shell, the gap in r²SCAN+rVV10 was typically one to two thirds of HSE06's in our tests, both without spin–orbit coupling, which may narrow them.", "r²SCAN+rVV10 can choose the wrong magnetic order, or give one to a crystal that really has none."], "caution": "Some of these results are doubtful; see the notes after them.", "structure": {"cell": {"a": 7.562, "b": 13.067, "c": 7.436, "beta": 109.61}, "sites": [["Li", "2a", 0, 0, 0], ["Li", "4g", 0, 0.3332, 0], ["Y", "4h", 0, 0.1667, 0.5], ["Pu", "2d", 0, 0.5, 0.5], ["Te", "4i", 0.2461, 0, 0.757], ["Te", "8j", 0.2459, 0.1692, 0.2438]], "relaxed_in": "r²SCAN+rVV10", "before_relaxation": {"source": "a calculated one from the Alexandria database", "space_group": "C2/m", "cell": {"a": 7.569, "b": 13.107, "c": 7.477, "beta": 109.69}, "sites": [["Li", "2a", 0, 0, 0], ["Li", "4g", 0, 0.3329, 0], ["Y", "4h", 0, 0.1665, 0.5], ["Pu", "2d", 0, 0.5, 0.5], ["Te", "4i", 0.2486, 0, 0.7571], ["Te", "8j", 0.2459, 0.1686, 0.2433]]}}, "values": {"formation_energy_eV_per_atom": -1.461, "energy_above_hull_meV_per_atom": 2, "cohesive_energy_eV_per_atom": 4.15, "band_gap_eV": 0.79, "gap_is_direct": false, "least_direct_gap_eV": 0.9, "density_g_per_cm3": 5.8, "volume_Å3_per_atom": 28.84, "magnetic_order": "antiferromagnetic", "kind_of_order_is_decided_in_this_method": false, "net_moment_μB_per_formula_unit": 0.0, "formation_energy_with_spin_orbit_eV_per_atom": -1.447, "band_gap_with_spin_orbit_eV": 0.73, "dimensions_of_bonding": 3, "is_polar": false, "nearest_neighbours_Å": {"Li–Te": 3.0, "Y–Te": 3.08, "Pu–Te": 3.12}, "neighbours": {"Li1": "6 Te (2 at 3.00 and 4 at 3.06 Å) [LiTe₆ octahedron]", "Li2": "6 Te (2 at 3.01, 2 at 3.05 and 2 at 3.06 Å) [LiTe₆ octahedron]", "Y": "6 Te at 3.08 Å [YTe₆ octahedron]", "Pu": "6 Te (4 at 3.12 and 2 at 3.13 Å) [PuTe₆ octahedron]", "Te1": "3 Li (1 at 3.00 and 2 at 3.06 Å), 2 Y at 3.08 Å and 1 Pu at 3.13 Å", "Te2": "3 Li (1 at 3.01, 1 at 3.05 and 1 at 3.06 Å), 2 Y at 3.08 Å and 1 Pu at 3.12 Å"}, "lowest_mixture_of_other_formulas": [{"formula": "LiYTe2", "space_group": "R-3m", "share_of_atoms": 0.667, "formation_energy_eV_per_atom": -1.532, "structure_is_by_analogy": true}, {"formula": "Pu2Te3", "space_group": "Pnma", "share_of_atoms": 0.208, "formation_energy_eV_per_atom": -1.416, "structure_is_by_analogy": true}, {"formula": "Li2Te", "space_group": "Fm-3m", "share_of_atoms": 0.125, "formation_energy_eV_per_atom": -1.178, "structure_is_from": "the Materials Project"}], "energy_above_that_mixture_meV_per_atom": 2}, "notes_on_the_results": {"notes": ["Through its 6 Te, each Li shares edges with 6 Li, 4 Y and 2 Pu, and corners with 4 Y and 2 Pu. Through its 6 Te, Y shares edges with 6 Li, 3 Y and 3 Pu, and corners with 6 Li. Through its 6 Te, Pu shares edges with 6 Li and 6 Y, and corners with 6 Li.", "The magnetic order is undecided, since the lowest states are too close to rank with confidence.", "The gap depends on the order: in r²SCAN+rVV10 and on the same k-points, another state, with a net moment of 5.0 μB per formula unit, has a gap that is 0.18 eV narrower."]}, "run_times": {"relaxation_and_ground_state": ["The learned potential PET-OMat, first guess at the structure, which DFT may not use (12 atoms): 11 s on 4 vCPUs (AMD EPYC).", "r²SCAN+rVV10 single point (12 atoms, 3×3×3 k-mesh, spin-polarised): 67 s on 4 vCPUs (AMD EPYC).", "r²SCAN+rVV10 single point, 10 runs (spin-polarised): from 47 s (24 atoms, 32 k-points, light settings) to 4.3 min (24 atoms, 75 k-points) on 16 vCPUs (Intel Xeon), summing to 17 min.", "r²SCAN+rVV10 relaxation (12 atoms, 4×4×4 k-mesh, spin-polarised, 6 steps): 3.6 min on 16 vCPUs (Intel Xeon).", "r²SCAN+rVV10 single point with band energies, 3 runs (24 atoms, spin-polarised): from 83 s (24 k-points, bands at 11 k-points) to 3.1 min (75 k-points, bands at 91 k-points) on 16 vCPUs (AMD EPYC), summing to 6.9 min.", "r²SCAN+rVV10+SOC single point with band energies (24 atoms, 24 k-points, bands at 11 k-points): 13 min on 16 vCPUs (AMD EPYC).", "Together these used 11 vCPU-hours."]}}